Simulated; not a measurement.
{"formula": "CuAlTe2", "space_group": "I-42d", "property": "relaxed structure and ground state", "method": {"name": "r²SCAN", "program": "ABINIT 10.8.3", "in_general": "The crystal is relaxed with density functional theory in ABINIT, a plane-wave PAW code, using r²SCAN, a meta-GGA functional, with spin. DFT starts from a learned potential's guess (PET-MAD or PET-OMat) where that lies near the starting structure, and from the starting structure too where the guess goes far. A few collinear magnetic orders are tried wherever a moment survives, and the relaxation keeps the starting symmetry unless such an order lowers it. All this is at 0 K, for perfectly ordered crystals, without zero-point energy, spin–orbit coupling, a Hubbard U or long-range dispersion forces. ABINIT's PAW files are the JTH set, which was made with PBE.", "caveats": ["Spin–orbit coupling, which is left out, may narrow this gap. In our tests on 257 tellurides, pooled over methods from PBE and r²SCAN to hybrids and G₀W₀, it took 0.2 eV off the gap in the median, and up to 0.6."]}, "values": {"volume_Å3_per_atom": 27.55, "density_g_per_cm3": 5.21, "formation_energy_eV_per_atom": -0.419, "band_gap_eV": 1.6, "least_direct_gap_eV": 1.6, "magnetic_order": "none"}, "structure": {"cell": {"a": 6.06, "c": 12.006}, "sites": [["Cu", "4a", 0, 0, 0], ["Al", "4b", 0, 0, 0.5], ["Te", "8d", 0.2427, 0.25, 0.125]], "relaxed_in": "r²SCAN", "starting_structure": "a calculated one from the Materials Project", "before_relaxation": {"space_group": "I-42d", "cell": {"a": 6.035, "c": 12.012}, "sites": [["Cu", "4a", 0, 0, 0], ["Al", "4b", 0, 0, 0.5], ["Te", "8d", 0.2416, 0.25, 0.125]]}}, "measured": ["Measured at an unlisted temperature: a = 5.976 Å and c = 11.804 Å (Hahn et al., Zeitschrift für anorganische und allgemeine Chemie 271, 153, 1953; COD 1542203). The relaxed volume is 4.6% larger. Only the cell is compared, since that entry's coordinates are uncertain."], "notes_on_the_results": {"notes": ["Relaxed CuAlTe₂: space group I-42d, 8 atoms in the primitive cell, 27.55 Å³ per atom, 5.21 g/cm³", "Neighbours: Cu has 4 Te at 2.59 Å [CuTe₄ tetrahedron]. Al has 4 Te at 2.64 Å [AlTe₄ tetrahedron]. Te has 2 Cu at 2.59 Å and 2 Al at 2.64 Å.", "Formation energy: −0.419 eV per atom, from fcc Cu (space group Fm-3m), fcc Al (space group Fm-3m) and trigonal Te (space group P3_121).", "Magnetism: no moments survive from a start with parallel spins.", "Band gap (r²SCAN): 1.60 eV, direct, at Γ. Spin–orbit coupling, which is left out, may narrow this gap. In our tests on 257 tellurides, pooled over methods from PBE and r²SCAN to hybrids and G₀W₀, it took 0.2 eV off the gap in the median, and up to 0.6."]}, "run_times": {"this_calculation": ["ABINIT, r²SCAN single point, 2 runs (8 atoms): 2.8 min (5×5×5 k-mesh) and 3.2 min (3×3×3 k-mesh, spin-polarised, light settings) on 16 vCPUs (AMD EPYC).", "The learned potential PET-OMat, finite-difference Hessian to precondition DFT's relaxation (8 atoms): 13 s on 4 vCPUs (AMD EPYC).", "ABINIT, r²SCAN relaxation (8 atoms, 3×3×3 k-mesh, 3 steps): 4.6 min on 16 vCPUs (AMD EPYC).", "ABINIT, r²SCAN single point with band energies (8 atoms, 75 k-points, bands at 76 k-points): 4.0 min on 16 vCPUs (AMD EPYC).", "Together these used 3.9 vCPU-hours."]}}